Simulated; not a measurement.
{"fragment": "Rh(CH2CHCH2)(CO)2", "formula": "RhC5H5O2", "covered_by": "C2H5*, 4 in the cell, or 4.0 a nm²", "face": "RhAl(110)", "about": "Part of a network of reactions for the thermal atomic layer deposition of RhAl on itself. The slab was cut from the crystal at rev-vdW-DF2's lattice (a = 2.990 Å), and is 6.4 Å thick, with its lowest 50% of atoms held and Al and Rh outermost. In rev-vdW-DF2 it had the lowest surface energy of 8 endings of 5 low-index faces that aren't polar, each in its smallest cell, at chemical potentials midway between those of the film's equilibria with its two neighbouring solids. In rev-vdW-DF2's tests of this slab with Cl, CO and an adatom, a finer k-mesh than the energies' moved an energy of adsorption by up to 0.04 eV (2.3%), a wider cell (where the site was the same) by 0.009 eV (0.5%), and more held layers by 0.06 eV (3.7%), where the percentages are of those energies' mean size.", "method": "Plane-wave PAW DFT in our DFT code. rev-vdW-DF2 made the structures and vibrations, from starts that learned potentials proposed, and r²SCAN+rVV10, optB88-vdW and RPBE are single points on those structures. optB88-vdW is close kin to rev-vdW-DF2, so their agreement shows little. RPBE has no dispersion, so it binds large fragments too weakly, to the slab and to each other. A star marks what is adsorbed. Energies are electronic, with no zero-point energy unless they say so. PET-MAD ran with D3 dispersion. The slab is Al32Rh32, with its lowest 32 atoms held, in a cell of 1.01 nm² by 27.5 Å, with a dipole correction. Its k-mesh is 2×2 shifted for structures and 3×3 for energies, which are extrapolated from a Gaussian smearing of 0.2 eV. Each energy had a search for lower electronic states. rev-vdW-DF2's also tested for a magnet, and the other methods have spin only where it found one. In a bond or a structure the slab's atoms are marked (s) and the layer's (l), and z is from the slab's highest atom under the layer alone. Atoms count as bonded within 1.22 times the sum of their covalent radii plus 0.1 Å, and hollows of different stacking aren't told apart. Wavenumbers are with the slab held still, so by the reduced mass the stretch of a bond to one of its atoms is too low, by up to about half where that atom is much the lighter. The layer is held still too, so the stretch of a heavy atom's bond to one of its light atoms can be several times too low. The layer's copies are spectators, and whatever the equation names is added to them. Every structure has that same count, which stay whole on the slab but are arranged anew, and its energy is taken against the layer alone, as its own search arranged it, which needn't be the lowest way. What is added can squeeze the spectators into the rest of a small cell, which can cost more than on a wide face at this coverage. Only a metal atom that is added, bare or in a complex, may bond to spectators, and not if one of its ligands is their like. Any other bond to one counts as another species, and so as another step. Whether such a layer would form, or last at a process's temperature, isn't tested here.", "the_layer_alone_in_rev-vdW-DF2": {"copies_by_their_bonds": {"C to 1 Rh": 4}}, "known_errors": ["Against 9 binding energies of H, O and small molecules on Ru, Rh and Ir, derived from measurements, the mean absolute error was 0.33 eV (29% of the mean size) in rev-vdW-DF2, 0.49 (43%) in r²SCAN+rVV10, 0.33 (29%) in optB88-vdW and 0.29 (25%) in RPBE. In rev-vdW-DF2, all of them were too strong. RPBE's error is mostly that of NH₃ and two alkanes, which it binds too weakly or not at all. In rev-vdW-DF2, 7 differences between them of over 0.2 eV (0.61 on average) were 25% off, and 100% had the right sign. So rev-vdW-DF2 missed our pass mark (0.2 eV and 25%, with differences under 50% off and 85% right in sign). Trends between faces are barely tested. No measured case had a halogen, a precursor or a large ligand, or was on Mo or a compound.", "In all 26 whole reactions that were checked against tabulated enthalpies (of metal halides, carbonyls and RuO₄), all four methods put the way from the gaseous precursor to the film too far uphill, by a mean 1.6 to 1.9 eV a molecule (47% to 57% of the mean size). Their spread doesn't show this error, and how it's shared among the steps is unknown.", "That check is of clean faces. Among spectators only two values were checked, water's binding among O on Ru and CO's barrier to burning among O on Rh (with 0.44 of a layer, against the measured 0.5), and the mean absolute error was 0.18 eV (20% of the mean size) in rev-vdW-DF2, 0.33 (37%) in r²SCAN+rVV10, 0.18 (21%) in optB88-vdW and 0.27 (30%) in RPBE. These are too few for a pass.", "A lower arrangement may exist. A fragment that is no step's reactant has seldom had such a start.", "Of 161 random states and tops on covered faces, a search twice as long from another seed found one lower by over 0.1 eV for 29 (18%), by 1.12 eV at most, and only a higher one for 25. It found one for 1 of the 2 that had none.", "In 14 random cases with no spin in the narrower cells, VASP's r²SCAN+rVV10 gave the saddles' heights over their two ends within 0.008 eV of this program's on average (1.0% of their mean size), and 0.04 eV at worst."], "search": "The learned potential PET-MAD relaxed 56 starts, and then 32 changes to the lowest. The starts brought the free molecule down onto the layer or into a hole in it, or took its poses from the clean face, so a lower form may lie behind a barrier. Another learned potential relaxed the lowest again. DFT relaxed 5 of the proposed structures.", "reaction": "Rh(CH2CHCH2)(CO)2(g) → Rh(CH2CHCH2)(CO)2*", "its_energy_eV": {"covered": {"rev-vdW-DF2": -2.27, "r²SCAN+rVV10": -2.77, "optB88-vdW": -2.27, "RPBE": 0.19, "range": "2.96 eV, 158% of their mean size (0.50 eV without RPBE)", "signs": "differ, but only by RPBE's"}, "clean": {"rev-vdW-DF2": -2.96, "r²SCAN+rVV10": -3.33, "optB88-vdW": -2.89, "RPBE": -1.47}}, "rise_from_the_clean_face_eV": {"rev-vdW-DF2": 0.69, "r²SCAN+rVV10": 0.56, "optB88-vdW": 0.62, "RPBE": 1.66, "range": "1.10 eV, 125% of their mean size (0.13 eV without RPBE)", "signs": "agree"}, "entrance": "PET-MAD pressed the molecule through the layer onto the slab and lifted it off in several ways, and DFT relaxed only the highest point of the lowest one or two, with the height of its centre held and springs that keep its bonds from stretching far, which can raise it. A point whose layer then moved by over 0.8 Å is passed over, so the easiest way in may be lower. It lay 5.6 Å from the slab, and at 0.05 eV against the free molecule in rev-vdW-DF2. So no clear barrier over the gas was seen, but the potential may hide one further in. The layer moved by up to 0.8 Å in that relaxation, so a point further in may lie higher.", "in_rev-vdW-DF2": {"bonded": "Rh to 1 Al and 2 Rh; C to 1 Rh (×2)", "bonded_on_the_clean_face": "Rh to 1 Al and 2 Rh; C to 1 Rh (×2)", "bonds_to_the_slab_Å": {"Rh1–Al(s)": [2.51], "Rh1–Rh(s)": [2.81, 2.82], "C10–Rh(s)": [1.97], "C12–Rh(s)": [1.97]}, "own_bonds_Å": {"Rh1–C2": 2.22, "Rh1–C5": 2.17, "C2–C5": 1.4, "Rh1–C7": 2.21, "C5–C7": 1.41, "Rh1–C10": 2.04, "C10–O11": 1.19, "Rh1–C12": 2.1, "C12–O13": 1.18}, "bader_charge_e": -0.69, "bader_charges_e": {"Rh1": 0.02, "C2": -0.1, "C5": -0.06, "C7": -0.12, "C10": 0.77, "O11": -1.13, "C12": 0.76, "O13": -1.13}, "work_function_eV": {"the_layer_alone": 4.43, "with_it": 4.23}, "wavenumbers_cm-1": "80 87 101 113 122 132 166 177 239 248 312 340 358 387 389 408 430 443 475 504 744 761 907 919 939 972 1012 1209 1225 1381 1458 1499 1765 1777 3031 3038 3089 3120 3150", "to_the_nearest_spectators_Å": ["H8–H(l) 2.17", "O11–H(l) 2.29", "O13–H(l) 2.29"], "structure_Å": "Rh1 0.00 0.00 2.22; C2 0.01 -1.03 4.19; H3 -0.70 -0.37 4.71; H4 -0.21 -2.09 4.23; C5 1.30 -0.58 3.86; H6 2.06 -1.31 3.58; C7 1.51 0.80 3.62; H8 2.47 1.13 3.23; H9 0.95 1.54 4.19; C10 -0.45 1.98 1.95; O11 -0.84 2.65 2.85; C12 -1.81 -1.06 2.03; O13 -2.44 -1.60 2.87; Al(s) 0.92 -0.70 -0.01; Rh(s) -0.03 1.77 0.05; Rh(s) -1.71 -0.70 0.10; H(l) 4.45 0.72 2.42; H(l) -1.94 4.66 2.89; H(l) -4.69 -1.26 2.69"}, "run_times": ["a search for a fragment's layers with the learned potential PET-MAD (148 atoms): 6,263 s on 16 vCPUs (AMD EPYC).", "anneals by molecular dynamics, and relaxations with a learned potential, and not DFT (92 atoms): 161 s on one shared H100.", "relaxations with a learned potential, and not DFT, 2 runs (92 to 105 atoms): 2 s each on one shared H100.", "rev-vdW-DF2 relaxation of a slab in our DFT code, 10 runs (92 to 105 atoms): 83 to 518 s each on 16 vCPUs (AMD EPYC, Intel Xeon).", "rev-vdW-DF2 single point on a slab in our DFT code, with a search for lower electronic states, 7 runs (92 to 105 atoms): 22 to 364 s each on 16 vCPUs (AMD EPYC, Intel Xeon).", "a search for a fragment's poses with the learned potential PET-MAD (77 atoms): 790 s on 16 vCPUs (AMD EPYC).", "a search for a fragment's poses among spectators with the learned potential PET-MAD (105 atoms): 1,103 s on 16 vCPUs (Intel Xeon).", "r²SCAN+rVV10 single point on a slab in our DFT code, with a search for lower electronic states, 4 runs (92 to 105 atoms): 126 to 427 s each on 16 vCPUs (AMD EPYC, Intel Xeon).", "optB88-vdW single point on a slab in our DFT code, with a search for lower electronic states, 4 runs (92 to 105 atoms): 42 to 150 s each on 16 vCPUs (AMD EPYC, Intel Xeon).", "RPBE single point on a slab in our DFT code, with a search for lower electronic states, 4 runs (92 to 105 atoms): 31 to 108 s each on 16 vCPUs (AMD EPYC, Intel Xeon).", "rev-vdW-DF2 force constants of an adsorbate by finite differences in our DFT code, 3 runs (105 atoms): 306 to 577 s each on 16 vCPUs (AMD EPYC, Intel Xeon).", "rev-vdW-DF2 relaxation with a molecule's height held in our DFT code, with the learned potential PET-MAD choosing the steps, 2 runs (105 atoms): 104 to 201 s each on 16 vCPUs (AMD EPYC)."]}